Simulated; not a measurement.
{"formula": "Zr6PtSe2", "space_group": "P-62m", "property": "relaxed structure and formation energy", "method": {"name": "r²SCAN", "program": "dft", "known_error": "On compounds other than oxides and halides in our tests, it missed measured formation enthalpies by 0.06 eV per atom and volumes by 1.6% on average. Its competing phases and elements may have used any of our builds. Put on one zero, their energies agreed within 0.13 meV per atom in nine of ten, but about one magnetic run in fifty ended in another state."}, "notes": ["A learned potential took the relaxation's first steps, and DFT finished it. No distortion of lower symmetry was looked for, except any that an order of spins or orbitals brings, so the crystal may be unstable against one.", "The values with spin–orbit coupling rest on a further run, with no atom moved. All the others leave it out.", "The hull is built from a list of measured and predicted phases of these elements, in the same method. Most of those were relaxed by a learned potential and then loosely by DFT, which in a few left the potential's cell as it was.", "In our tests the cohesive energies of 22 transition metals missed by 0.4 eV per atom on average, and a compound carries its elements' errors in proportion.", "The states at the Fermi level are averaged over about 0.1 eV.", "A label such as Zr1 counts that element's sites, in the structure's order.", "The formation energy is relative to ω-Zr (lower in r²SCAN than its usual form), fcc Pt and trigonal Se.", "Our list of phases has no other structure of this formula, so none was compared."], "values": {"formation_energy_eV_per_atom": -0.93, "energy_above_hull_meV_per_atom": 50, "cohesive_energy_eV_per_atom": 5.92, "band_gap_eV": 0.0, "states_at_fermi_level_per_eV_per_atom": 0.41, "unenhanced_sommerfeld_coefficient_mJ_per_K2_per_mol_of_atoms": 0.96, "density_g_per_cm3": 8.23, "volume_Å3_per_atom": 20.18, "magnetic_order": "none", "formation_energy_with_spin_orbit_eV_per_atom": -0.932, "band_gap_with_spin_orbit_eV": 0.0, "states_at_fermi_level_with_spin_orbit_per_eV_per_atom": 0.42, "dimensions_of_bonding": 3, "is_polar": false, "nearest_neighbours_Å": {"Zr–Pt": 2.68, "Zr–Se": 2.84}, "neighbours": {"Zr1": "4 Se at 2.92 Å, 8 Zr (2 at 3.08, 4 at 3.30 and 2 at 3.70 Å) and 1 Pt at 3.13 Å", "Zr2": "2 Pt at 2.68 Å, 2 Se at 2.84 Å and 10 Zr at 3.08 to 3.70 Å", "Pt": "9 Zr (6 at 2.68 and 3 at 3.13 Å)", "Se": "9 Zr (3 at 2.84 and 6 at 2.92 Å)"}, "shortest_distances_of_other_pairs_Å": {"Pt–Pt": 3.7}, "lowest_mixture_of_other_formulas": [{"formula": "Zr2Se", "space_group": "Pnnm", "share_of_atoms": 0.667, "formation_energy_eV_per_atom": -1.058, "structure_is_from": "the Materials Project"}, {"formula": "Zr2Pt", "space_group": "I4/mcm", "share_of_atoms": 0.333, "formation_energy_eV_per_atom": -0.825, "structure_is_by_analogy": true}], "energy_above_that_mixture_meV_per_atom": 50}, "structure": {"cell": {"a": 7.525, "c": 3.703}, "sites": [["Zr", "3f", 0.4158, 0, 0], ["Zr", "3g", 0.743, 0, 0.5], ["Pt", "1a", 0, 0, 0], ["Se", "2d", "1/3", "2/3", 0.5]], "relaxed_in": "r²SCAN", "before_relaxation": {"source": "a calculated one from the Alexandria database", "space_group": "P-62m", "cell": {"a": 7.553, "c": 3.715}, "sites": [["Zr", "3f", 0.4145, 0, 0], ["Zr", "3g", 0.7423, 0, 0.5], ["Pt", "1a", 0, 0, 0], ["Se", "2d", "1/3", "2/3", 0.5]]}}, "notes_on_the_results": {"notes": ["Through its 4 Se, Zr1 shares edges with 8 Zr, and corners with 16 Zr (Zr–Se–Zr 70 to 141°). Through its 2 Se, Zr2 shares edges with 2 Zr, and corners with 12 Zr (Zr–Se–Zr 70 to 141°). That count leaves out Pt.", "The relaxed crystal is itself among the listed phases, one built by analogy with a form of Zr₆PtTe₂.", "No lower state came from starting with parallel spins."]}, "run_times": {"relaxation_and_ground_state": ["The learned potential PET-MAD, first guess at the structure, which DFT may not use (9 atoms): 13 s on 4 vCPUs (AMD EPYC).", "r²SCAN single point, 5 runs (9 atoms): from 8 s (250 k-points, light settings) to 16 s (250 k-points, spin-polarised, light settings) on 4 vCPUs (AMD EPYC), summing to 63 s.", "r²SCAN relaxation (9 atoms, 250 k-points, 6 steps): 19 s on 4 vCPUs (AMD EPYC).", "r²SCAN single point with band energies (9 atoms, 297 k-points, bands at 132 k-points): 9 s on 16 vCPUs (AMD EPYC).", "r²SCAN single point with density of states (9 atoms, 128 k-points, 1,024-point k-mesh for the density of states): 13 s on 4 vCPUs (AMD EPYC).", "r²SCAN+SOC single point with density of states (9 atoms, 128 k-points, 1,024-point k-mesh for the density of states): 20 s on 16 vCPUs (AMD EPYC).", "Together these used 15 vCPU-minutes."]}}